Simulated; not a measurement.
{"formula": "CaRh3SnGe", "space_group": "P-6m2", "property": "Mössbauer parameters", "of": {"nucleus": "119Sn"}, "method": {"name": "r²SCAN", "program": "dft", "known_error": "In our tests its isomer shifts missed 27 measured ones by 0.12 mm/s on average, and its splittings were typically a quarter off, and too large for tin(II)."}, "notes": ["The parameters are for atoms at rest. Velocities are for the γ ray of 23.87 keV. The splitting has the sign of eQVzz, for the excited level's tabulated quadrupole moment Q of −132 mb (Stone, IAEA, INDC(NDS)-0833, 2021).", "The isomer shift is against CaSnO₃ or SnO₂, from the density at the nucleus by a straight line that is fitted to the measured shifts of 27 sites. How well it ranks similar crystals hasn't been tested.", "Spin–orbit coupling is left out, which can move the gradients at and beside Sn. In our tests it moved some heavy elements' by next to nothing, and Bi's in Bi₂Se₃ by over half."], "structure": {"cell": {"a": 5.753, "c": 3.863}, "sites": [["Ca", "1a", 0, 0, 0], ["Rh", "3k", 0.5073, 0.4927, 0.5], ["Sn", "1c", "1/3", "2/3", 0], ["Ge", "1e", "2/3", "1/3", 0]], "relaxed_in": "r²SCAN", "starting_structure": "a calculated one from the Open Quantum Materials Database"}, "values": {"sites": {"Sn": {"isomer_shift_mm_per_s": 1.65, "quadrupole_splitting_mm_per_s": 1.19, "Vzz_1e21_V_per_m2": -14.3, "asymmetry": 0, "Vzz_axis": "along c"}}}, "ground_state": {"method": "r²SCAN", "program": "dft", "energy_above_hull_meV_per_atom": 44, "magnetic_order": "none"}, "notes_on_the_results": {"notes": ["By Löwdin's projections, Sn's valence shell holds 1.31 s and 2.77 p electrons, of which the p orbital along the axis of Vzz holds 0.96 electrons, and the two across it 0.90 each on average. These counts move charge from anions to cations, so they compare only between sites with like neighbours, and to about 0.03 electron. In our tests an imbalance of under 0.2 electron followed the gradient poorly. In a few test crystals an s electron was worth about +3.6 mm/s of shift, and a p electron −0.4."]}, "run_times": {"this_property": ["r²SCAN single point with electric field gradients, 2 runs (6 atoms): 24 s (2,057 k-points) and 36 s (4,116 k-points) on 4 vCPUs (AMD EPYC).", "r²SCAN single point (6 atoms, 1,053 k-points): 24 s on 4 vCPUs (AMD EPYC).", "Together these used 5.6 vCPU-minutes."]}}